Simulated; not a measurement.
{"formula": "C4H2CuN2O2", "space_group": "C2/c", "property": "band gap", "method": {"name": "HSE06, without phonons or spin–orbit coupling", "program": "dft", "known_error": "In our tests on nine magnetic oxides of copper, HSE06's gap was always wider than the measured one, by 1.4 eV on average."}, "notes": ["Excitations within a partly filled d shell can absorb light far below this gap.", "Coordinates of k are in the reciprocal axes of the conventional cell.", "The remaining notes are on the crystal's structure and ground state.", "r²SCAN binds monovalent Cu in oxides too weakly against divalent Cu and the metal, by about 0.1 eV for each Cu atom in our test against measurement. So it makes Cu₂O unstable against CuO and Cu, though the real one is stable.", "r²SCAN+rVV10 can choose the wrong magnetic order, or give one to a crystal that really has none."], "structure": {"cell": {"a": 15.058, "b": 4.832, "c": 12.88, "beta": 100.56}, "sites": [["Cu", "8f", 0.2415, 0.168, 0.3526], ["C", "8f", 0.0829, 0.215, 0.9424], ["C", "8f", 0.1089, 0.3916, 0.8686], ["C", "8f", 0.1353, 0.3, 0.0377], ["C", "8f", 0.1485, 0.1958, 0.1456], ["O", "8f", 0.1141, -0.0164, 0.1724], ["O", "8f", 0.2053, 0.3468, 0.2131], ["N", "8f", 0.1731, 0.4319, 0.4174], ["N", "8f", 0.1886, 0.4875, 0.5204], ["H", "8f", 0.0331, 0.0531, 0.9277], ["H", "8f", 0.0876, 0.3969, 0.7843]], "relaxed_in": "r²SCAN+rVV10", "starting_structure": "a measured one from the Crystallography Open Database"}, "values": {"band_gap_eV": 3.77, "gap_type": "direct", "valence_top_at": "zone-boundary point k = (0.5, 0.5, 0)", "conduction_bottom_at": "zone-boundary point k = (0.5, 0.5, 0)", "least_direct_gap_eV": 3.77, "sizes_of_the_largest_moments_within_atomic_spheres_μB": {"Cu": 0.73}}, "ground_state": {"method": "r²SCAN+rVV10", "program": "dft", "energy_above_hull_meV_per_atom": 251, "band_gap_eV": 1.8, "magnetic_order": "antiferromagnetic"}, "notes_on_the_results": {"notes": ["The conduction bands are as low at a point near k = (1, 0.33, 0), to within 0.01 eV."]}, "run_times": {"this_property": ["HSE06 single point with band energies (44 atoms, 25 k-points, bands at 8 k-points, spin-polarised): 3.4 min on 16 vCPUs (AMD EPYC)."]}}